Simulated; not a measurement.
{"defect": "interstitial O", "place": "3.7 Å into the amorphous SiO₂ from interface 2, strained Si₀.₅Ge₀.₅(001) under SiO₂", "stack": "SiO₂ on strained Si₀.₅Ge₀.₅(001)", "series": ["interstitial O in a stack of SiO₂ on strained Si₀.₅Ge₀.₅(001), by its depth at interface 2, strained Si₀.₅Ge₀.₅(001) under SiO₂"], "model": "The clean cell has 208 atoms and is 10.9 × 10.9 Å in the plane. It repeats 18 Å of Si₀.₅Ge₀.₅ and 12 Å of amorphous SiO₂, with no vacuum. In the plane the Si₀.₅Ge₀.₅ has r²SCAN's lattice constant of Si (a = 5.444 Å). The alloy is ordered, but its atoms that bond to the film's anions are all Si, and so are those that bear H. Its band edges are those of a 16-atom cell, which in r²SCAN lay within 0.06 eV (about 10% of the gap) of the mean of six random 64-atom ones. The film is one small, fully bonded network of about 2.2 g/cm³, which stands in for the glass. The channel's atoms with one, two and three bonds to O number 2, 5 and 2 at interface 1, and 2, 5 and 0 at interface 2. The cell has the bonds of a model of SiO₂ on Si(001). That is one of 48 networks that were annealed by switching bonds under a model of springs, with six H atoms on chosen sorts of site. The learned potential PET-MAD relaxed the lowest, and r²SCAN chose among eight for a low energy, a clean gap, a small field in the channel and a usual density. The cell was aged until 47 anneals and pushes with PET-MAD proposed nothing that r²SCAN put 0.01 eV lower. r²SCAN then relaxed its atoms and its period. A real interface has many local structures, and this is only one. The disorder of so small a cell leaves a built-in field of about 0.5 V/nm in the film, in HSE06, which shifts its levels with depth.", "method": "Plane-wave PAW DFT in our DFT code, with waves that fade out about a cutoff of 510 eV and end at 561, the one k-point (¼, ¼, ¼) and 0.01 eV of Gaussian smearing. The meta-GGA r²SCAN and the screened hybrid HSE06 each relaxed all the atoms, at a fixed lattice. The learned potential PET-MAD, which knows no charge, relaxed 76 starts near this site and proposed 32 forms. Rough neutral single points, and then the relaxed states' orbitals, suggested which charges could be stable with the Fermi level between about -1.6 and 2.5 eV on HSE06's scale below. No charge past ±4 was tried, nor past ±2 in a cell that differs from the clean one only by an O atom or an added H. r²SCAN relaxed the likeliest forms, and some that were built by rule, with the charge +2, +1, 0, −1 or −2. In each charge that it held, it also relaxed any new form among the lowest two that another learned potential found from those forms and 32 or more distortions. That search had two rounds, whose starts and forms are counted together, repeats included. The second had more and other distortions, and handed up to twice as many forms to r²SCAN. Where the added atom had taken a like atom's site, the atoms were numbered anew so that the interstitial comes last, if that centred the model of the images better or let a lower form at the same place count. HSE06 relaxed the lowest of them and further starts, with the charge 0, −1 or −2. Each charge's lowest state was then solved again, in every functional, with a free spin and a search for lower electronic states. A charge counts only if it stays at the defect. Its periodic images are removed by this study's own solution of Komsa and Pasquarello's model, with a Gaussian charge and a fitted dipole between layers of calculated permittivity, lined up at the far atoms. As a check, HSE06 relaxed each state again in a cell of twice the area, without that search. A layer's band edges are calculated apart, in the same functional on a k-mesh, and lined up by the potential at its inner atoms. They are the bulk material's, and lack a thin layer's confinement, though a monolayer's are those of the lone sheet. A crystal's have r²SCAN's shift from spin–orbit coupling, which nothing else has, and a glass's lie in the tails of its bands. No energy has vibrations or temperature.", "known_errors": "Against 10 measured levels of dangling bonds at Si and SiC under SiO₂, HSE06 was 0.58 eV off on average (28% of the gap). That failed our check, as it did no better between like cases than predicting no change. On Si its +1/0 levels were on average 0.31 eV too low (28%), and its 0/−1 levels 0.13 eV too high (12%). On SiC those of a C adatom over a second-layer C, which may not be the measured centre, were 2.01 eV too high (62%). Against 46 measured levels of main-group defects in bulk crystals, placed in the middle of such stacks' channels, HSE06 gave a value for 43, and was 0.13 eV off on average (7% of the gap). That missed our marks, but beat predicting no change between like cases. Against 24 measured levels of transition metals placed likewise, HSE06 was 0.18 eV off on average (13% of the gap). That passed our check. Against 9 measured levels in insulators, which are less surely assigned, HSE06 gave a value for 7, and was 0.54 eV off on average (8% of the insulator's calculated gap), mostly too low. That missed our marks, but beat predicting no change between like cases. Against 36 measured valence offsets at insulators, HSE06 was 0.73 eV off on average (36% of their size), mostly too low. That missed our marks, but beat predicting no change between like cases. HSE06's isotropic hyperfine couplings were a median of 22% from 9 measured ones. That missed our marks, but beat predicting no change between like cases. This stack's HSE06 barrier for electrons from Si₀.₅Ge₀.₅ into amorphous SiO₂, as a mean over its interfaces, is 0.70 eV (23%) under one laboratory's measurement. A 4×4 k-mesh moved r²SCAN's formation energies of seven defects by up to 0.03 eV (about 1%) in a stack on Si that is 12 Å wide, and a Si vacancy's by 0.18 eV (about 5%) in one of 11 Å. The search for forms had one round unless the method says two, and it can miss a lower one, above all in a glass. After one round, a harder search put some charge over 0.1 eV lower in r²SCAN in 18 of 70 random defects, by 0.55 eV on average (19% of those formation energies) and up to 1.3. After two, a third round did so in 8 of 50 others, by 0.47 eV on average (23% of those formation energies) and up to 1.0. A state with fewer than two unpaired electrons had our DFT code's light search for lower electronic states, and its standard one lowered none of 180 such states. In 139 defects, VASP's r²SCAN levels on the same structures differed by 0.02 eV on average (0.8% of the first layer's HSE06 gap).", "notes": ["The defect may have further levels in its own layer's wider gap, since a charge whose orbital lies in the bands of Si₀.₅Ge₀.₅ can't be kept on it here.", "In charge −1 it lies 5.1 Å into the amorphous SiO₂ from interface 2, strained Si₀.₅Ge₀.₅(001) under SiO₂.", "At a level outside the gap of Si₀.₅Ge₀.₅, one of the two charges would in time give its carrier to those bands. It stays at the defect here, since this thin cell's gap is wider or its own atoms hold it."], "conventions": "Edges, levels and orbitals count from each functional's own valence edge of Si₀.₅Ge₀.₅, where that layer comes nearest to the defect. A formation energy has the Fermi level there, and exchanges atoms with O₂ molecules. Atoms keep their numbers in the clean stack. The near atoms' places count from the defect's centre, with z across the layers. Each is at its periodic image nearest that, so a bond may cross the cell's edge. An IAO charge is an atom's charge in our DFT code's intrinsic atomic orbitals. A distortion includes any shift of whole layers against each other, which so small a cell can exaggerate.", "band_edges_eV": {"HSE06": {"Si₀.₅Ge₀.₅": {"valence": 0.0, "conduction": 0.74}, "amorphous SiO₂": {"valence": -4.45, "conduction": 3.02}}, "HISS": {"Si₀.₅Ge₀.₅": {"valence": 0.0, "conduction": 0.98}, "amorphous SiO₂": {"valence": -4.99, "conduction": 3.56}}, "TASK": {"Si₀.₅Ge₀.₅": {"valence": 0.0, "conduction": 0.72}, "amorphous SiO₂": {"valence": -4.22, "conduction": 4.28}}, "r²SCAN": {"Si₀.₅Ge₀.₅": {"valence": 0.0, "conduction": 0.42}, "amorphous SiO₂": {"valence": -3.82, "conduction": 2.54}}, "G₀W₀ from HSE06, in the bulk crystal, on HSE06's scale, with no like correction to the defect's levels": {"known_error": "G₀W₀'s edges aren't shown to be better than the hybrids'. It has no vertex terms or vibrations, its gap of Si is 1.41 eV, or 26% over the 1.12 measured at room temperature, and a start from r²SCAN made seven crystals' gaps 6 to 15% narrower.", "Si₀.₅Ge₀.₅": {"valence": -0.55, "conduction": 0.43}}}, "lowest held charges as the Fermi level rises through the gap of Si₀.₅Ge₀.₅": {"HSE06": ["−2"], "HISS": ["−1", "−2"], "TASK": ["−2"], "r²SCAN": ["−2"]}, "charge_transition_levels": [{"charges": "0/−1", "eV": {"HSE06": -0.4, "HISS": -0.24, "TASK": -1.15, "r²SCAN": -0.83}, "against Si₀.₅Ge₀.₅": {"under the valence edge": ["HSE06", "HISS", "TASK", "r²SCAN"]}, "in_HSE06": {"both_charges_can_be_the_lowest": true, "mass_weighted_distortion_angstrom_root_u": 15.3, "note": "The two charges differ in their bonds, so the distortion and any relaxation energy include that rebonding, which may have a barrier.", "from the edges of Si₀.₅Ge₀.₅, eV": {"over_valence": -0.4, "under_conduction": 1.14}, "from the edges of amorphous SiO₂, eV": {"over_valence": 4.05, "under_conduction": 3.42}, "eV in a cell of twice the area": -0.38}}, {"charges": "−1/−2", "eV": {"HSE06": -0.25, "HISS": 0.05, "TASK": -0.65, "r²SCAN": -0.56}, "against Si₀.₅Ge₀.₅": {"under the valence edge": ["HSE06", "TASK", "r²SCAN"], "in the gap": ["HISS"]}, "in_HSE06": {"both_charges_can_be_the_lowest": true, "mass_weighted_distortion_angstrom_root_u": 12.3, "note": "The two charges differ in their bonds, so the distortion and any relaxation energy include that rebonding, which may have a barrier.", "from the edges of Si₀.₅Ge₀.₅, eV": {"over_valence": -0.25, "under_conduction": 0.99}, "from the edges of amorphous SiO₂, eV": {"over_valence": 4.2, "under_conduction": 3.27}, "eV in a cell of twice the area": -0.16}}], "U = E(q+1) + E(q−1) − 2E(q), in eV, by q": {"−1": {"HSE06": 0.15, "HISS": 0.29, "TASK": 0.5, "r²SCAN": 0.27}}, "charge_states": [{"charge": "0", "formation_energy_eV": {"HSE06": 1.51, "HISS": 1.45, "r²SCAN": 1.45}, "in_HSE06": {"net_spin_moment_mu_B": 0, "atoms": [{"atom": "O209", "bonds_angstrom": {"O165": 1.451, "Si116": 1.648}, "bond_angles_degrees": [107.4], "iao_charge": -0.5}, {"atom": "Si116", "bonds_angstrom": {"O194": 1.593, "O186": 1.605, "O146": 1.623, "O209": 1.648}, "bond_angles_degrees": [99.9, 109.9, 110.7, 110.8, 111.2, 113.9], "iao_charge": 1.86, "iao_charge_in_the_clean_stack": 1.85}, {"atom": "O165", "bonds_angstrom": {"O209": 1.451, "Si136": 1.656}, "bond_angles_degrees": [98.6], "iao_charge": -0.5, "iao_charge_in_the_clean_stack": -0.92}], "new_bonds_angstrom": {"Si116–O209": 1.65, "O165–O209": 1.45}, "broken_bonds_angstrom": {"Si116–O165": 2.5}, "largest_move_of_a_host_atom_angstrom": {"within 5 Å": 0.65, "beyond": 0.54}, "included_correction_for_periodic_images_eV": 0.0, "near_atoms_angstrom": {"O209": [0.0, 0.0, 0.0], "O165": [0.17, -0.91, 1.12], "Si116": [-0.37, 1.48, 0.62], "Si136": [0.99, -2.12, 0.33], "O194": [-0.77, 2.25, -0.72], "O186": [-1.64, 1.36, 1.6], "O146": [0.9, 2.13, 1.4], "O150": [0.06, -2.71, -0.83], "O162": [2.41, -1.51, -0.17], "O182": [-1.93, -1.31, -1.9], "O207": [3.09, 0.68, 1.22], "Si139": [2.15, 1.5, 2.23], "Si141": [-1.22, -2.75, -1.83], "Si142": [3.6, -0.51, 0.27], "O156": [1.55, 0.51, 3.33], "O189": [1.21, -3.24, 1.45], "Si118": [-0.69, 3.5, -1.73]}}, "change of HSE06's formation energy in a cell of twice the area, eV": -0.02, "higher_forms_without_the_electronic_search": {"r²SCAN": [{"eV_higher": 0.22, "net_spin_moment_mu_B": 0, "new_bonds_angstrom": {"Si116–O209": 1.66, "O194–O209": 1.48}, "broken_bonds_angstrom": {"Si116–O194": 2.34}}, {"eV_higher": 0.26, "net_spin_moment_mu_B": 0, "new_bonds_angstrom": {"Si132–O209": 1.65, "O182–O209": 1.48}, "broken_bonds_angstrom": {"Si132–O182": 2.45}}]}}, {"charge": "−1", "formation_energy_eV": {"HSE06": 1.11, "HISS": 1.21, "r²SCAN": 0.62}, "in_HSE06": {"net_spin_moment_mu_B": 1, "atoms": [{"atom": "O209", "bonds_angstrom": {"Si136": 1.677}, "iao_charge": -0.56}], "new_bonds_angstrom": {"Si136–O209": 1.68}, "largest_move_of_a_host_atom_angstrom": {"within 5 Å": 1.18, "beyond": 0.3}, "hirshfeld_spins": {"O209": 0.82}, "hyperfine_couplings_MHz": [{"atom": "O209", "isotope": "O-17", "isotropic": -48.6, "principal_values": [-319.9, 86.1, 88.2]}, {"atom": "O162", "isotope": "O-17", "isotropic": -33.1, "principal_values": [-66.5, -16.5, -16.4]}, {"atom": "Si136", "isotope": "Si-29", "isotropic": 37.9, "principal_values": [36.2, 38.4, 39.1]}, {"atom": "O150", "isotope": "O-17", "isotropic": -9.4, "principal_values": [-31.5, 1.6, 1.7]}], "localised_orbitals": [{"eV": -2.91, "spin": "down", "filling": 1.0, "share_on_the_near_atoms": 0.58, "largest_shares": {"O209": 0.38, "O150": 0.07, "O162": 0.06}}, {"eV": -2.89, "spin": "down", "filling": 1.0, "share_on_the_near_atoms": 0.39, "largest_shares": {"O209": 0.25, "O162": 0.06}}, {"eV": 1.45, "spin": "down", "filling": 0.0, "share_on_the_near_atoms": 0.97, "largest_shares": {"O209": 0.76}}], "included_correction_for_periodic_images_eV": 0.13, "near_atoms_angstrom": {"O165": [0.03, -0.51, 0.45], "Si116": [-0.17, 1.07, 0.58], "O194": [-0.51, 1.79, -0.83], "Si136": [0.92, -1.91, 0.12], "O146": [1.15, 1.83, 1.2], "O186": [-1.46, 1.4, 1.55], "O162": [2.41, -1.13, 0.49], "O150": [-0.41, -2.78, -0.5], "O209": [1.65, -2.12, -1.37], "O182": [-2.2, -1.56, -1.96], "O189": [1.1, -3.01, 1.38], "Si139": [2.31, 1.5, 2.28], "Si118": [-0.7, 3.18, -1.63], "Si141": [-1.38, -2.93, -1.74], "O156": [1.61, 0.49, 3.33], "Si142": [3.77, -0.36, 0.53], "O207": [3.63, 0.83, 1.64]}}, "change of HSE06's formation energy in a cell of twice the area, eV": 0.0, "higher_forms_without_the_electronic_search": {"HSE06": [{"eV_higher": 0.21, "net_spin_moment_mu_B": 1, "new_bonds_angstrom": {"Si136–O209": 1.65}}], "r²SCAN": [{"eV_higher": 0.15, "net_spin_moment_mu_B": 1, "new_bonds_angstrom": {"Si136–O209": 1.65}}, {"eV_higher": 0.2, "net_spin_moment_mu_B": 1, "new_bonds_angstrom": {"Si116–O209": 1.66}}, {"eV_higher": 0.63, "net_spin_moment_mu_B": 1, "new_bonds_angstrom": {"Si132–O209": 1.65}}]}}, {"charge": "−2", "formation_energy_eV": {"HSE06": 0.87, "HISS": 1.26, "r²SCAN": 0.06}, "in_HSE06": {"net_spin_moment_mu_B": 0, "atoms": [{"atom": "O209", "bonds_angstrom": {"Si120": 1.611, "Si141": 1.803}, "bond_angles_degrees": [135.0], "iao_charge": -0.94}, {"atom": "Si120", "bonds_angstrom": {"O209": 1.611, "O155": 1.622, "O202": 1.624, "O170": 1.63}, "bond_angles_degrees": [104.3, 106.2, 107.0, 110.8, 112.7, 115.9], "iao_charge": 1.82, "iao_charge_in_the_clean_stack": 1.83}, {"atom": "O161", "bonds_angstrom": {"Si4": 1.536}, "iao_charge": -0.97, "iao_charge_in_the_clean_stack": -0.91}], "new_bonds_angstrom": {"Si120–O209": 1.61, "Si141–O209": 1.8}, "broken_bonds_angstrom": {"Si120–O161": 2.99}, "largest_move_of_a_host_atom_angstrom": {"within 5 Å": 1.36, "beyond": 0.27}, "localised_orbitals": [{"eV": -2.85, "spin": "both", "filling": 1.0, "share_on_the_near_atoms": 0.68, "largest_shares": {"O209": 0.22, "O163": 0.18, "O149": 0.13, "O165": 0.04}}, {"eV": -2.55, "spin": "both", "filling": 1.0, "share_on_the_near_atoms": 0.58, "largest_shares": {"O209": 0.3, "O182": 0.07, "O150": 0.05, "O170": 0.05}}], "included_correction_for_periodic_images_eV": 0.37, "near_atoms_angstrom": {"O165": [0.24, -0.44, 0.67], "Si116": [-0.2, 1.1, 0.65], "O194": [-0.44, 1.69, -0.84], "Si136": [0.96, -1.85, 0.23], "O186": [-1.57, 1.31, 1.49], "O146": [1.01, 1.98, 1.34], "O150": [0.55, -2.45, -1.21], "O162": [2.5, -1.34, -0.08], "O209": [-1.26, -2.59, 0.25], "O182": [-1.97, -1.46, -1.85], "Si141": [-1.06, -2.8, -1.53], "O189": [1.17, -2.96, 1.42], "Si139": [2.24, 1.5, 2.27], "Si118": [-0.63, 3.1, -1.62], "O207": [3.33, 0.66, 1.45], "Si142": [3.75, -0.47, 0.37], "O156": [1.63, 0.55, 3.41], "Si120": [-2.24, -3.21, 1.37], "O155": [-1.72, -2.94, 2.88], "O202": [-3.66, -2.43, 1.24], "O170": [-2.27, -4.81, 1.04], "O161": [-4.31, -4.54, 3.07], "Si4": [-4.82, -5.4, 4.24]}}, "change of HSE06's formation energy in a cell of twice the area, eV": 0.08, "higher_forms_without_the_electronic_search": {"r²SCAN": [{"eV_higher": 0.56, "net_spin_moment_mu_B": 0, "new_bonds_angstrom": {"Si136–O209": 1.71, "Si141–O209": 1.7}}, {"eV_higher": 0.6, "net_spin_moment_mu_B": 0, "new_bonds_angstrom": {"H115–O209": 0.99, "Si136–O209": 1.63}, "broken_bonds_angstrom": {"O114–H115": 1.67}}, {"eV_higher": 0.72, "net_spin_moment_mu_B": 0, "new_bonds_angstrom": {"H115–O209": 1.05, "Si136–O209": 1.71, "Si141–O209": 1.91}, "broken_bonds_angstrom": {"O114–H115": 1.49}}, {"eV_higher": 1.18, "net_spin_moment_mu_B": 0, "new_bonds_angstrom": {"Si132–O209": 1.75, "Si141–O209": 1.68}}]}}], "to_add_to_HSE06's_formation_energies_eV": {"with O from amorphous SiO₂ that is in equilibrium with the element Si": 4.29}, "charges_tried_and_not_held": {"r²SCAN": {"+2": "a hole lay in the stack's own filled states, wholly or in part", "+1": "a hole lay in the stack's own filled states, wholly or in part"}}, "agreement_of_the_functionals": {"formation_energies_of_one_sign": "3 of 3"}, "levels_in_a_second_code_eV": {"about": "Single points in VASP 6.6.1, at 600 eV in r²SCAN and 450 eV in HSE06, on the same structures, in the lowest of the spins tried and with no test of where the charge lies, with the same correction, and lined up with our DFT code's band edges by the middle of the clean cell's gap.", "r²SCAN": {"0/−1": -0.83, "−1/−2": -0.53}}, "run_times": ["r²SCAN relaxation in our DFT code (208 atoms): 57 s on 16 vCPUs (AMD EPYC).", "search of the defect's forms with the learned potential PET-MAD, 2 runs (209 atoms): 453 to 463 s each on 16 vCPUs (AMD EPYC).", "r²SCAN single point with a search for lower states in our DFT code (208 atoms): 113 s on 16 vCPUs (AMD EPYC).", "r²SCAN rough single points on the proposed forms in our DFT code, 6 runs (209 atoms): 116 to 149 s each on 16 vCPUs (AMD EPYC 9755).", "r²SCAN relaxation in our DFT code, 31 runs (208 to 209 atoms): 12 to 33 s each on one H100.", "relaxations with a learned potential, and not DFT, 6 runs (209 atoms): 7 to 18 s each on one shared H100.", "r²SCAN single point with a search for lower states in our DFT code, 6 runs (209 atoms): 11 to 16 s each on one H100.", "HSE06 relaxation in our DFT code (208 atoms): 292 s on 16 vCPUs (AMD EPYC).", "HSE06 single point with a search for lower states in our DFT code (208 atoms): 31 s on one H200.", "HSE06 relaxation in our DFT code, 7 runs (209 to 417 atoms): 17 to 82 s each on one H100.", "HSE06 single point with a search for lower states in our DFT code, 4 runs (209 atoms): 36 to 42 s each on one H100.", "HISS single point with a search for lower states in our DFT code, 4 runs (208 to 209 atoms): 51 to 77 s each on one H100.", "TASK single point with a search for lower states in our DFT code, 3 runs (209 atoms): 15 to 17 s each on one H100.", "TASK single point with a search for lower states in our DFT code (208 atoms): 99 s on 16 vCPUs (AMD EPYC).", "HSE06 relaxation in our DFT code (416 atoms): 37 s on one H200."]}